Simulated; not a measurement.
{"formula": "Sc6ZnIn5", "space_group": "Cmmm", "property": "magnetic ground state among collinear orders", "method": {"name": "r²SCAN", "program": "dft", "known_error": "On metals with no moment on V to Ni or in an f shell in our tests, it told rightly whether a magnet has a net moment or is an antiferromagnet in 4 of 7, gave moments to 7 of 18 that have no magnetic order, and made weak magnets' moments several times too large. Its competing phases and elements may have used any of our builds. Put on one zero, their energies agreed within 0.13 meV per atom in nine of ten, but about one magnetic run in fifty ended in another state."}, "notes": ["The moments are spins alone, and a site's is that within a sphere whose radius is about 0.4 of its atom's shortest bond.", "A label such as Sc1 counts that element's sites, in the structure's order.", "r²SCAN can give a metal moments that are too large, or that the real one lacks, and can choose the wrong order."], "caution": "Some of these results are doubtful; see the notes after them.", "values": {"magnetic_order": "antiferromagnetic", "kind_of_order_is_decided_in_this_method": true, "net_moment_μB_per_formula_unit": 0.0, "site_moments_μB": {"Sc1": [0.32, -0.32], "Sc2": [0.32, -0.32]}, "list_of_orders": [{"order": "the ground state's order (spins opposed in none of the Sc2–Sc2 pairs at 3.22 Å, all of the Sc1–Sc1 pairs at 4.17 Å and all of the Sc2–Sc2 pairs at 4.36 Å)", "energy_meV_per_magnetic_atom": -5.3}, {"order": "spins opposed in none of the Sc2–Sc2 pairs at 3.22 Å, none of the Sc1–Sc1 pairs at 4.17 Å and all of the Sc2–Sc2 pairs at 4.36 Å", "energy_meV_per_magnetic_atom": -2.5}, {"order": "spins opposed in none of the Sc2–Sc2 pairs at 3.22 Å, all of the Sc1–Sc1 pairs at 4.17 Å and none of the Sc2–Sc2 pairs at 4.36 Å", "energy_meV_per_magnetic_atom": -2.1}, {"order": "parallel spins", "energy_meV_per_magnetic_atom": 0}]}, "structure": {"cell": {"a": 4.519, "b": 13.579, "c": 8.47}, "sites": [["Sc", "4k", 0, 0, 0.2421], ["Sc", "8n", 0, 0.3353, 0.2451], ["Zn", "2b", 0.5, 0, 0], ["In", "2c", 0.5, 0, 0.5], ["In", "4i", 0, 0.1638, 0], ["In", "4j", 0, 0.1668, 0.5]], "relaxed_in": "r²SCAN", "starting_structure": "a calculated one from the Alexandria database"}, "ground_state": {"method": "r²SCAN", "program": "dft", "energy_above_hull_meV_per_atom": 18}, "notes_on_the_results": {"notes": ["By their coarse meshes of k-points, the list's energies can be several meV off.", "Spins are parallel out to 3.24 Å, and opposed in all of the Sc1–Sc1 pairs at 4.10 Å and in all of the Sc2–Sc2 pairs at 4.15 Å. The spins form alternating (001) layers, 4.1 to 4.3 Å apart.", "This is the lowest state found from 35 collinear starts. The list's distances and energies, per Sc, are from rougher runs with fewer k-points, on the structure relaxed from parallel spins. With the two compared states relaxed and with the full k-points, this state lies 5.7 meV per Sc below parallel spins. The list leaves out further states, from +11.3 up."]}}